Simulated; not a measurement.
{"formula": "Hf3NiP2", "space_group": "Pnma", "property": "electric field gradients and quadrupole couplings", "method": {"name": "r²SCAN", "program": "our DFT code", "known_error": "In our tests on 74 crystals, 83 quadrupole couplings of various elements lay typically 10% from the measured ones, and within 25% four times in five, though small ones can be far off."}, "notes": ["The gradients are for atoms at rest. Vzz is the tensor's principal value of largest size. A coupling is the size of eQVzz/h, for the isotope's tabulated quadrupole moment Q (Stone, IAEA, INDC(NDS)-0833, 2021). A site's number counts its element's sites in the structure's order.", "Spin–orbit coupling is left out, which can move the gradients at and beside Hf. In our tests it moved some heavy elements' by next to nothing, and Bi's in Bi₂Se₃ by over half.", "The gradient at Ni is less sure than the known error says. In our repeats of gradients over 0.3 × 10²¹ V/m² that passed our other checks, our DFT code's and VASP's sizes differed by over a quarter at 17 of 48 sites of Ni and 12 of 44 of Ir, against 4% of all others."], "caution": "Some of these results are doubtful; see the notes after them.", "values": {"sites": {"Hf1": {"Vzz_1e21_V_per_m2": 2.81, "asymmetry": 0.52, "Vzz_axis": "along b", "isotope": "177Hf", "quadrupole_coupling_size_MHz": 229, "highest_NQR_line_MHz": 47.7}, "Hf2": {"Vzz_1e21_V_per_m2": 24.5, "asymmetry": 0.18, "Vzz_axis": "at 89° to its shortest bond (to Ni)", "isotope": "177Hf", "quadrupole_coupling_size_MHz": 1998, "highest_NQR_line_MHz": 427}, "Hf3": {"Vzz_1e21_V_per_m2": -5.81, "asymmetry": 0.81, "Vzz_axis": "at 55° to its shortest bond (to Ni)", "isotope": "177Hf", "quadrupole_coupling_size_MHz": 473, "highest_NQR_line_MHz": 94.3}, "Ni": {"Vzz_1e21_V_per_m2": -2.68, "asymmetry": 0.76, "isotope": "61Ni", "quadrupole_coupling_size_MHz": 10.5, "highest_NQR_line_MHz": 5.73}, "P1": {"Vzz_1e21_V_per_m2": 2.59, "asymmetry": 0.62}, "P2": {"Vzz_1e21_V_per_m2": 0.52, "asymmetry": 0.36}}}, "structure": {"cell": {"a": 10.374, "b": 3.612, "c": 10.35}, "sites": [["Hf", "4c", 0.0528, 0.25, 0.1212], ["Hf", "4c", 0.2037, 0.25, 0.7953], ["Hf", "4c", 0.3784, 0.25, 0.066], ["Ni", "4c", 0.129, 0.25, 0.3783], ["P", "4c", 0.3104, 0.25, 0.4954], ["P", "4c", 0.4712, 0.25, 0.812]], "relaxed_in": "r²SCAN", "starting_structure": "a calculated one from the Alexandria database"}, "ground_state": {"method": "r²SCAN", "program": "our DFT code", "energy_above_hull_meV_per_atom": 43, "magnetic_order": "none"}, "notes_on_the_results": {"notes": ["At Ni, P1 and P2, a coarser mesh of k-points may change the gradient by up to a quarter, or by 0.04 × 10²¹ V/m² where it is small.", "Where the asymmetry is near 1, Vzz's sign and axis say little."]}, "run_times": {"this_property": ["Our DFT code, r²SCAN single point with electric field gradients, 2 runs (24 atoms): 56 s (224 k-points) and 1.7 min (500 k-points) on 16 vCPUs (Intel Xeon)."]}}